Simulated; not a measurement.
{"formula": "Ba2LuRhO6", "space_group": "Fm-3m", "property": "magnetic ground state among collinear orders", "method": {"name": "r²SCAN", "program": "dft", "known_error": "On oxides and halides that come out as metals without a U in our tests, it told rightly whether a magnet has a net moment or is an antiferromagnet in 25 of 44, and gave moments to 32 of 38 that have no magnetic order. Its competing phases and elements may have used any of our builds. Put on one zero, their energies agreed within 0.13 meV per atom in nine of ten, but about one magnetic run in fifty ended in another state."}, "notes": ["The moments are spins alone, and a site's is that within a sphere whose radius is about 0.4 of its atom's shortest bond. That holds only a third to three quarters of a 4d or 5d ion's spin.", "Without a U, r²SCAN can turn an insulating oxide or halide with moments into a metal.", "r²SCAN can give a metal moments that are too large, or that the real one lacks, and can choose the wrong order."], "caution": "Some of these results are doubtful; see the notes after them.", "structure": {"cell": {"a": 8.262}, "sites": [["Ba", "8c", 0.25, 0.25, 0.25], ["Lu", "4a", 0, 0, 0], ["Rh", "4b", 0.5, 0.5, 0.5], ["O", "24e", 0.2625, 0, 0]], "relaxed_in": "r²SCAN", "starting_structure": "a calculated one from the Alexandria database"}, "values": {"magnetic_order": "ferromagnetic", "kind_of_order_is_decided_in_this_method": true, "net_moment_μB_per_formula_unit": 2.0, "magnetisation_T": 0.17, "site_moments_μB": {"Rh": 0.91, "O": 0.13}, "spin_polarisation_at_fermi_level_percent": -100, "whole_band_gap_of_the_insulating_spin_eV": 2.76, "list_of_orders": [{"order": "parallel spins", "energy_meV_per_magnetic_atom": 0}, {"order": "spins opposed in 1/4 of the Rh–Rh pairs at 5.84 Å", "energy_meV_per_magnetic_atom": 18.4}, {"order": "spins opposed in half of the Rh–Rh pairs at 5.84 Å", "energy_meV_per_magnetic_atom": 46}, {"order": "spins opposed in 2/3 of the Rh–Rh pairs at 5.84 Å", "energy_meV_per_magnetic_atom": 97}]}, "ground_state": {"method": "r²SCAN", "program": "dft", "energy_above_hull_meV_per_atom": 0}, "notes_on_the_results": {"notes": ["By their coarse meshes of k-points, the list's energies can be several meV off.", "The polarisation is averaged over about 0.1 eV, and is negative since it favours the minority spin.", "This is the lowest state found from nine collinear starts. The list's distances and energies, per Rh, are from rougher runs with fewer k-points, on the structure relaxed from parallel spins. With the two compared states relaxed and with the full k-points, the best other state of short period (spins opposed in half of the pairs at 5.84 Å) lies 49 meV per Rh higher. An order that turns over less often, as with two layers up and two down, or unevenly, as with one spin in four, lies closer to parallel spins, at +23 meV per Rh with the full k-points, but isn't counted as the best other state. The list leaves out the state without moments, which lies at +299.", "The Rh ions lie on a symmetry axis and, by a rough count from the net moment, may have their d level partly filled. Uniform strains that split it led to no clearly lower state, but no run started from a Jahn–Teller distortion that alternates from ion to ion. So r²SCAN could have missed a gap that needs such a distortion, or an order of the orbitals or charges.", "It is a half-metal, with its gap in the majority spin.", "The ground state leaves out spin–orbit coupling, which is strong on Rh, and can change or remove the moments, and with them the order and any gap."]}}